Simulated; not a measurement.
{"formula": "K3PuSb2Te6", "space_group": "C2/m", "property": "refractive index and optical absorption", "method": {"name": "r²SCAN+rVV10 by independent particles, moved to HSE06's gap, without excitons, local fields, phonons or spin–orbit coupling", "program": "dft", "known_error": "We have no test on magnets, and in our tests on 54 other crystals with direct gaps over 1.2 eV, it missed the refractive index measured below the gap by 3% on average."}, "notes": ["Spin–orbit coupling, which is left out, splits a partly filled f shell, and may change the gap and this spectrum markedly.", "The onsets share the error of HSE06's gap. We have no test on such magnets, and in our tests on four magnetic dioxides of actinides HSE06 missed the measured gap by 0.3 eV on average.", "The remaining notes are on the crystal's structure and ground state.", "A partly filled 5f shell has several states in r²SCAN, and a calculation can end in one that is up to 0.1 eV per atom above the lowest, with another gap and another ranking of the magnetic orders.", "Spin–orbit coupling, which is left out, splits the 5f bands of plutonium, and may change the band gap markedly.", "With moments on an open 5f shell, the gap in r²SCAN+rVV10 was typically one to two thirds of HSE06's in our tests, both without spin–orbit coupling, which may narrow them.", "r²SCAN+rVV10 can choose the wrong magnetic order, or give one to a crystal that really has none."], "caution": "Some of these results are doubtful; see the notes after them.", "structure": {"cell": {"a": 7.808, "b": 13.526, "c": 8.52, "beta": 107.91}, "sites": [["K", "2a", 0, 0, 0], ["K", "4g", 0, 0.334, 0], ["Pu", "2d", 0, 0.5, 0.5], ["Sb", "4h", 0, 0.1672, 0.5], ["Te", "4i", 0.2305, 0, 0.7118], ["Te", "8j", 0.2399, 0.3303, 0.71]], "relaxed_in": "r²SCAN+rVV10", "starting_structure": "a calculated one from the Alexandria database"}, "values": {"refractive_index_at_long_wavelengths": 2.92, "electronic_permittivity": 8.54, "refractive_index_at_589_nm": 3.41, "refractive_index_at_589_nm_by_polarisation": {"perpendicular to the ab plane": 2.95, "along a": 3.59, "along b": 3.65}, "birefringence_at_long_wavelengths": 0.362, "birefringence_at_589_nm": 0.702, "abbe_number": null, "onset_of_direct_absorption_at_1_per_μm_eV": 2.06, "onset_above_band_gap_eV": 0.14, "onset_of_direct_absorption_at_10_per_μm_eV": 2.8, "direct_absorption_at_589_nm_per_μm": 1.5, "efficiency_of_an_ideal_solar_cell_0.5_μm_thick_by_direct_absorption_percent": 17.3}, "ground_state": {"method": "r²SCAN+rVV10", "program": "dft", "energy_above_hull_meV_per_atom": 4, "magnetic_order": "antiferromagnetic", "kind_of_order_is_decided_in_this_method": false}, "notes_on_the_results": {"notes": ["Every transition is moved up by 1.00 eV, which makes the least direct gap 1.97 eV, as in HSE06. The band gap in HSE06 is 1.92 eV, and without phonons nothing is absorbed between the two.", "The transition across r²SCAN+rVV10's least direct gap is forbidden or nearly so: its Kane energy 2|p|²/m is under 0.01 eV. The first transition at that point whose mean Kane energy is 1 eV or more lies 0.80 eV higher.", "Some polarisation reaches 1 per μm at 2.04 eV, and at 2.84 eV all of them do, a spread of 0.81 eV. The first polarisation lies along b and the last nearly perpendicular to the ab plane, 90° apart. In between, the strongest absorption falls back to 1.4 per μm, at 2.40 eV.", "Up to 9 eV, the mean ε₂, smoothed by 0.1 eV, has peaks of 21 at 4.0 eV and 5.8 at 7.1 eV.", "Light of 589 nm lies above the direct gap, so the index there is the real part of a complex one, which we haven't tested and which can change fast with the wavelength. The mean index rises by 0.5051 from 656 to 486 nm, for an Abbe number of 4.8, which doesn't count, since the crystal absorbs at or near those wavelengths.", "Sunlight (AM1.5G) offers 16.5 mA/cm² above the band gap of 1.92 eV, of which a film 500 nm thick on a mirror, with no reflection at its front, absorbs 11.7 by direct transitions. With only the radiative loss of a perfect absorber with that gap, a film's efficiency would be 17.3%. That is as uncertain as the absorption near the edge.", "The shift exceeds the gap that it corrects, so the strength of the absorption near the edge is uncertain. Where that absorption is strong, the index is uncertain too, even at long wavelengths. In a magnet one shift for all transitions is crude, and those within an ion's own shell, which colour many such crystals, are missing. With Pu, spin–orbit coupling could lower the edge by anything from almost nothing to about 1.2 eV, and no value from this spectrum is corrected for that. If p, d or f levels of Pu, Sb and Te form a band edge, spin–orbit coupling mixes them, which can brighten a weak or forbidden transition, though not one that parity forbids, and can shrink the spread between polarisations. r²SCAN+rVV10 misplaces the f levels of Pu, so the transitions from or to them are unreliable.", "The remaining notes are on the crystal's structure and ground state.", "The ground state's moments on plutonium are the spins alone, without the orbital moments that spin–orbit coupling brings. The real moments on plutonium, and their order, may be quite different, or they may vanish.", "The magnetic order is undecided, since the lowest states are too close to rank with confidence.", "The gap depends on the order: in r²SCAN+rVV10 and on the same k-points, another state, with a net moment of 5.0 μB per formula unit, has a gap that is 0.07 eV narrower."]}, "run_times": {"this_property": ["HSE06 single point with band energies, 2 runs (24 atoms, 8 k-points, bands at 4 k-points, spin-polarised): 14 to 25 min each on 32 vCPUs (Intel Xeon).", "PBEsol+U single point, 2 runs (24 atoms, 4 k-points, spin-polarised): 30 to 82 s each on 4 vCPUs (Intel Xeon).", "PBEsol+U single point (24 atoms, 4 k-points, spin-polarised): 95 s on 16 vCPUs (Intel Xeon).", "PBEsol+U search for the lowest filling of the orbitals (24 atoms, 4 k-points, spin-polarised, light settings): 15 min on 4 vCPUs (Intel Xeon).", "r²SCAN+rVV10 single point with independent-particle optics (24 atoms, 80 k-points, 169 empty bands, k·p interpolation between the k-points, spin-polarised): 81 min on 32 vCPUs (Intel Xeon).", "r²SCAN+rVV10 single point with independent-particle optics (24 atoms, 80 k-points, 1 k-point for the optics, 65 empty bands, spin-polarised): 18 min on 16 vCPUs (Intel Xeon).", "Together these used 71 vCPU-hours."]}}